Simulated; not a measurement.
{"material": "TaGe₂ on InGaP₂(001)", "family": "semiconductors under one contact", "design": {"semiconductor": "InGaP2", "face": "(001)", "contact": "TaGe2"}, "name": "TaGe₂ on InGaP₂(001)", "semiconductor": "InGaP2", "semiconductor_face": "(001)", "contact": "TaGe2", "contact_structure": "CrSi₂ type", "contact_space_group": "P6_222", "spin": "none, so any magnetic order is left out", "terminating_element": null, "segregated_element": null, "method": "Periodic cells of alternating semiconductor and contact, each with two interfaces and its own orientation of the contact, which takes the strain. The learned potential PET-MAD chose each cell's endings and arrangement. Our DFT code then relaxed all but the semiconductor's middle in r²SCAN (PAW, 480 eV). A barrier joins r²SCAN's Fermi level to the bulk's HSE06 band edges through the electrostatic potential in that middle, with spin–orbit coupling in the valence edge. It and the interface energy are means of the cell's two interfaces. The interface energy is against the bulk semiconductor and the strained contact, whose strain energy is the learned potential's, at the chemical potentials given, which are in the middle of any range that is left free, and against the pure element for any added atoms. That with no reservoir has each cell at the potentials that favour it least, of those that the two crystals allow with the difference between the two mixed elements held as given. A relaxation has settled once its forces are under 0.12 eV/Å and the next step promises under 0.03 eV, or once they are under 0.35 eV/Å and two steps have gained under 0.03 eV.", "check_against_measurements": {"summary": "The calculated electron barriers were compared with 84 published values, for cleanly laid metals and a few silicides on 16 semiconductors, and their difference between two semiconductors under one contact was 0.42 eV off (root mean square), or 0.38 eV without two partly finished cases. Diamond, SiC, GaN and ZnO were then set aside, as their barriers had been 0.6 to 1.2 eV off in separate checks of changing the contact, and on the other eleven it was 0.30 eV off, against 0.58 eV for predicting none, with barriers that were 0.16 eV too low on average, and nearly 0.4 eV on ZnS, ZnTe and CdTe. The difference between two contacts on one III–V crystal was worse than predicting none, and so was that between two nitrides or other such compounds on Si or Ge. On Ge, counting a later comparison, six of the seven contacts that were calculated under 0.35 eV measure 0.49 to 0.60. The ordered alloys, InAs, GaSb, AlSb, AlP, BP, BAs, BeTe, CdSe, the polar faces of CdS, compound contacts on any of these but Si and Ge, hole barriers, interface energies and the effect of changing the face are unchecked.", "properties": {"electron barrier": {"bar": "missed, with an error in a change of 0.42 eV, against a bar of 0.40 and 1.50 for predicting no change, once two partly finished cases are counted", "least_change_taken_as_resolved": "0.45 eV"}}, "failed": {"a barrier's change between two contacts on one III–V crystal": "an error in a change of 0.22 eV, against a bar of 0.40 and 0.17 for predicting no change", "a barrier's change between two nitrides or other such compounds on Si or Ge": "an error in a change of 0.36 eV, against a bar of 0.40 and 0.26 for predicting no change"}}, "notes": ["every interface is clean and at 0 K; the search lets the outer 3 to 4 Å of each crystal mix, which for a reactive metal can take up most or all of the contact, as that may be only 11 Å thick", "the search is short and can miss the lowest arrangement, and the barriers have no image lowering or band bending", "the k-mesh is shifted to leave out the zone's centre, so states at a band's very edge aren't sampled; a negative barrier means that the Fermi level lies in the band, and its size is rough", "VASP supplied the band edges' small steps from the k-mesh to the true extrema, and the spin–orbit shift", "the two mixed elements' chemical potentials differ as the energies of formation of InP and GaP do, or as nearly as the contact allows", "InGaP₂ is an ordered crystal, which stands for the alloy with equal parts"], "caution": "Some of these results are doubtful; see the notes after them.", "electron_barrier_eV": 0.88, "hole_barrier_eV": 0.85, "hse06_band_gap_eV": 1.73, "interface_energy_J_per_m2": 0.95, "interface_energy_with_no_reservoir_J_per_m2": 1.28, "values_are": "means over the cells", "cells_without_a_result": 0, "barrier_standard_error_eV": 0.1, "barrier_standard_error_is": "from the 0.14 eV by which such a contact's cells usually scatter", "chemical_potentials_against_the_elements_eV": {"In": -0.35, "Ga": -0.64, "P": -0.35, "Ta": -0.3, "Ge": -0.15}, "cells": [{"contact_face": "(10-10)", "contact_strains_percent": [0.7, -5.1], "area_angstrom2": 96.1, "formula": "Ga24Ge54In24P55Ta33", "electron_barrier_eV": 0.88, "hole_barrier_eV": 0.85, "interface_energy_J_per_m2": 0.95, "rough_electron_barriers_at_the_semiconductors_upper_and_lower_faces_from_the_field_in_its_middle_eV": [0.75, 1.02], "k_mesh": [4, 2, 1], "largest_force_eV_per_angstrom": 0.036, "relaxation_settled": true, "thickest_mixed_layer_angstrom": 0.0, "contact_atoms": 87, "contact_atoms_over_3.6_angstrom_from_the_semiconductors": 53, "structure_from_the_learned_potential": {"lattice_angstrom": [[8.004, 0.0, 0.0], [0.0, 12.006, 0.0], [2.774, -3.828, 38.804]], "species": ["Ge", "Ge", "Ge", "Ge", "Ge", "Ge", "Ta", "Ta", "Ta", "Ge", "Ge", "Ge", "Ge", "Ge", "Ge", "Ge", "Ge", "Ge", "Ta", "Ta", "Ta", "Ta", "Ta", "Ta", "P", "P", "P", "P", "P", "P", "In", "In", "In", "In", "In", "In", "P", "P", "P", "P", "P", "P", "Ga", "Ga", "Ga", "Ga", "Ga", "Ga", "P", "P", "P", "P", "P", "P", "In", "In", "In", "In", "In", "In", "P", "P", "P", "P", "P", "P", "Ga", "Ga", "Ga", "Ga", "Ga", "Ga", "P", "P", "P", "P", "P", "P", "In", "In", "In", "In", "In", "In", "P", "P", "P", "P", "P", "P", "Ga", "Ga", "Ga", "Ga", "Ga", "Ga", "P", "P", "P", "P", "P", "P", "In", "In", "In", "In", "In", "In", "P", "P", "P", "P", "P", "P", "Ga", "Ga", "Ga", "Ga", "Ga", "Ga", "P", "P", "P", "P", "P", "P", "P", "Ge", "Ge", "Ta", "Ta", "Ta", "Ta", "Ta", "Ta", "Ge", "Ge", "Ge", "Ge", "Ge", "Ge", "Ge", "Ta", "Ta", "Ta", "Ge", "Ge", "Ge", "Ge", "Ge", "Ge", "Ge", "Ge", "Ge", "Ta", "Ta", "Ta", "Ta", "Ta", "Ta", "Ge", "Ge", "Ge", "Ge", "Ge", "Ge", "Ge", "Ge", "Ge", "Ta", "Ta", "Ta", "Ge", "Ge", "Ge", "Ge", "Ge", "Ge", "Ge", "Ge", "Ge", "Ta", "Ta", "Ta", "Ta", "Ta", "Ta", "Ge", "Ge", "Ge"], "cartesian_positions_angstrom": [[2.992, 11.602, -15.576], [-0.021, 0.219, -15.573], [2.589, 8.185, -15.568], [5.258, 4.212, -15.562], [0.314, 3.568, -15.544], [5.643, 7.565, -15.539], [5.478, 11.907, -14.926], [0.115, 7.91, -14.854], [2.804, 3.911, -14.749], [4.394, 9.529, -14.219], [7.006, 5.552, -14.082], [1.798, 1.581, -14.047], [6.511, 2.198, -14.064], [1.27, 10.247, -14.043], [3.826, 6.264, -13.913], [6.821, 10.008, -13.376], [1.391, 5.864, -13.27], [4.183, 1.851, -13.086], [-0.076, 0.264, -12.799], [3.283, 11.482, -12.736], [5.149, 4.225, -12.759], [0.382, 3.542, -12.78], [5.731, 7.692, -12.724], [2.388, 8.192, -12.664], [0.033, 7.987, -12.228], [2.73, 3.969, -11.758], [4.278, 9.376, -11.66], [5.716, 0.063, -11.52], [1.565, 11.953, -11.006], [6.788, 3.867, -10.991], [5.986, 6.254, -10.124], [2.139, 6.297, -10.161], [2.017, 2.145, -9.878], [1.986, 9.628, -9.91], [6.004, 1.843, -9.708], [5.943, 10.184, -9.737], [0.05, 6.045, -8.532], [4.041, 6.037, -8.414], [3.971, 2.044, -8.266], [-0.003, 9.919, -8.307], [0.053, 2.001, -8.239], [3.912, 10.0, -8.231], [0.038, -0.028, -7.009], [0.0, 4.086, -7.085], [-0.002, 7.913, -7.04], [3.961, 12.023, -6.982], [4.01, 4.086, -7.034], [4.012, 7.963, -7.008], [6.009, -0.006, -5.727], [6.017, 4.027, -5.732], [6.014, 7.984, -5.71], [1.994, 11.997, -5.676], [1.996, 4.026, -5.733], [1.996, 7.99, -5.714], [6.003, 10.005, -4.164], [6.003, 2.001, -4.164], [6.003, 6.003, -4.164], [2.001, 10.005, -4.164], [2.001, 2.001, -4.164], [2.001, 6.003, -4.164], [8.004, 10.005, -2.616], [0.0, 2.001, -2.616], [0.0, 6.003, -2.616], [4.002, 10.005, -2.616], [4.002, 2.001, -2.616], [4.002, 6.003, -2.616], [0.0, 0.0, -1.308], [0.0, 4.002, -1.308], [0.0, 8.004, -1.308], [4.002, 12.006, -1.308], [4.002, 4.002, -1.308], [4.002, 8.004, -1.308], [6.003, 0.0, 0.0], [6.003, 4.002, 0.0], [6.003, 8.004, 0.0], [2.001, 12.006, 0.0], [2.001, 4.002, 0.0], [2.001, 8.004, 0.0], [6.003, 10.005, 1.549], [6.003, 2.001, 1.549], [6.003, 6.003, 1.549], [2.001, 10.005, 1.549], [2.001, 2.001, 1.549], [2.001, 6.003, 1.549], [8.004, 10.005, 3.098], [0.0, 2.001, 3.098], [0.0, 6.003, 3.098], [4.002, 10.005, 3.098], [4.002, 2.001, 3.098], [4.002, 6.003, 3.098], [0.0, 0.0, 4.406], [0.0, 4.002, 4.406], [0.0, 8.004, 4.406], [4.002, 12.006, 4.406], [4.002, 4.002, 4.406], [4.002, 8.004, 4.406], [6.007, -0.039, 5.696], [6.005, 4.014, 5.709], [6.005, 7.983, 5.726], [2.002, 11.978, 5.73], [1.999, 4.016, 5.699], [1.996, 8.037, 5.726], [6.014, 1.979, 7.197], [2.084, 2.009, 7.226], [1.934, 6.024, 7.238], [6.013, 9.985, 7.27], [6.014, 5.991, 7.299], [1.954, 10.003, 7.344], [0.038, 1.994, 8.655], [3.936, 5.912, 8.77], [4.019, 10.054, 8.833], [4.072, 1.995, 8.808], [8.009, 6.034, 8.908], [7.939, 9.956, 8.944], [3.941, 7.951, 9.913], [0.081, 3.903, 10.039], [0.011, 0.091, 10.054], [4.101, 3.96, 10.179], [4.05, 0.059, 10.214], [7.643, 7.973, 10.318], [2.039, 3.551, 11.351], [1.962, 11.967, 11.394], [6.134, 0.458, 11.441], [6.188, 4.121, 11.432], [5.59, 7.851, 11.608], [2.603, 8.23, 11.882], [0.448, 8.026, 12.743], [1.819, 5.293, 12.928], [6.665, 10.72, 12.992], [6.69, 2.357, 13.139], [1.702, 1.757, 13.143], [7.056, 5.892, 13.146], [1.404, 10.28, 13.208], [4.359, 9.53, 13.224], [4.1, 6.58, 13.242], [4.202, 2.075, 13.677], [3.206, 11.773, 14.375], [5.278, 4.361, 14.398], [0.45, 3.853, 14.444], [7.969, 0.279, 14.457], [5.859, 7.923, 14.603], [2.688, 8.247, 14.714], [0.254, 8.073, 15.39], [2.899, 4.044, 15.382], [5.547, 0.088, 15.408], [7.128, 5.728, 15.9], [1.351, 10.432, 15.932], [6.688, 2.419, 15.946], [1.759, 1.716, 15.947], [4.064, 6.368, 15.992], [4.443, 9.757, 16.004], [4.227, 2.073, 16.643], [6.915, 10.07, 16.688], [1.581, 6.07, 16.667], [3.077, 11.734, 17.475], [5.77, 7.734, 17.503], [0.429, 3.728, 17.447], [0.035, 0.409, 17.467], [2.724, 8.412, 17.517], [5.407, 4.412, 17.465], [5.56, 0.076, 18.231], [0.244, 8.069, 18.236], [2.915, 4.062, 18.216], [1.78, 1.777, 18.887], [4.453, 9.79, 18.918], [7.129, 5.776, 18.888], [1.361, 10.366, 18.906], [4.037, 6.356, 18.91], [6.698, 2.362, 18.898], [4.233, 2.07, 19.654], [6.91, 10.083, 19.658], [1.576, 6.066, 19.648], [0.02, 0.403, 20.323], [2.697, 8.396, 20.333], [5.361, 4.391, 20.312], [3.115, 11.751, 20.328], [5.794, 7.747, 20.323], [0.452, 3.738, 20.321], [2.909, 4.063, 21.07], [5.572, 0.078, 21.09], [0.243, 8.072, 21.077], [1.769, 1.738, 21.79], [4.446, 9.762, 21.78], [7.104, 5.738, 21.76], [6.708, 2.397, 21.797], [1.369, 10.4, 21.786], [4.054, 6.394, 21.792], [4.24, 2.053, 22.653], [6.902, 10.091, 22.634], [1.581, 6.063, 22.609]]}, "structure_relaxed_in_r2scan": {"lattice_angstrom": [[8.004, 0.0, 0.0], [0.0, 12.006, 0.0], [2.726, -3.839, 38.839]], "species": ["Ge", "Ge", "Ge", "Ge", "Ge", "Ge", "Ta", "Ta", "Ta", "Ge", "Ge", "Ge", "Ge", "Ge", "Ge", "Ge", "Ge", "Ge", "Ta", "Ta", "Ta", "Ta", "Ta", "Ta", "P", "P", "P", "P", "P", "P", "In", "In", "In", "In", "In", "In", "P", "P", "P", "P", "P", "P", "Ga", "Ga", "Ga", "Ga", "Ga", "Ga", "P", "P", "P", "P", "P", "P", "In", "In", "In", "In", "In", "In", "P", "P", "P", "P", "P", "P", "Ga", "Ga", "Ga", "Ga", "Ga", "Ga", "P", "P", "P", "P", "P", "P", "In", "In", "In", "In", "In", "In", "P", "P", "P", "P", "P", "P", "Ga", "Ga", "Ga", "Ga", "Ga", "Ga", "P", "P", "P", "P", "P", "P", "In", "In", "In", "In", "In", "In", "P", "P", "P", "P", "P", "P", "Ga", "Ga", "Ga", "Ga", "Ga", "Ga", "P", "P", "P", "P", "P", "P", "P", "Ge", "Ge", "Ta", "Ta", "Ta", "Ta", "Ta", "Ta", "Ge", "Ge", "Ge", "Ge", "Ge", "Ge", "Ge", "Ta", "Ta", "Ta", "Ge", "Ge", "Ge", "Ge", "Ge", "Ge", "Ge", "Ge", "Ge", "Ta", "Ta", "Ta", "Ta", "Ta", "Ta", "Ge", "Ge", "Ge", "Ge", "Ge", "Ge", "Ge", "Ge", "Ge", "Ta", "Ta", "Ta", "Ge", "Ge", "Ge", "Ge", "Ge", "Ge", "Ge", "Ge", "Ge", "Ta", "Ta", "Ta", "Ta", "Ta", "Ta", "Ge", "Ge", "Ge"], "cartesian_positions_angstrom": [[3.05, 11.59, -15.558], [0.054, 0.222, -15.547], [2.69, 8.198, -15.555], [5.351, 4.206, -15.554], [0.413, 3.554, -15.517], [5.728, 7.535, -15.531], [5.545, 11.914, -14.964], [0.211, 7.91, -14.878], [2.897, 3.912, -14.711], [4.48, 9.538, -14.205], [7.09, 5.543, -14.069], [1.864, 1.532, -14.029], [6.622, 2.211, -14.042], [1.35, 10.244, -13.989], [3.936, 6.285, -13.899], [6.89, 9.987, -13.461], [1.47, 5.894, -13.405], [4.263, 1.843, -13.249], [-0.038, 0.242, -12.726], [3.398, 11.484, -12.715], [5.248, 4.209, -12.76], [0.5, 3.544, -12.728], [5.838, 7.668, -12.743], [2.488, 8.195, -12.628], [0.129, 8.006, -12.204], [2.853, 3.96, -11.86], [4.425, 9.373, -11.647], [5.771, 0.084, -11.46], [1.648, 11.888, -11.008], [6.856, 3.868, -10.952], [5.992, 6.267, -10.138], [2.191, 6.348, -10.204], [1.915, 2.174, -9.983], [2.008, 9.564, -9.921], [5.982, 1.889, -9.66], [5.958, 10.218, -9.66], [0.085, 6.045, -8.558], [4.056, 6.019, -8.422], [3.883, 2.058, -8.32], [0.032, 9.921, -8.3], [0.048, 1.988, -8.232], [3.901, 9.997, -8.216], [0.03, -0.034, -6.999], [-0.006, 4.09, -7.096], [0.002, 7.9, -7.048], [3.927, 12.04, -7.003], [3.985, 4.074, -7.039], [4.012, 7.949, -7.005], [5.981, 0.001, -5.738], [6.004, 4.023, -5.744], [6.018, 7.983, -5.712], [1.982, 12.001, -5.667], [1.981, 4.025, -5.729], [1.996, 7.99, -5.712], [6.003, 10.005, -4.164], [6.003, 2.001, -4.164], [6.003, 6.003, -4.164], [2.001, 10.005, -4.164], [2.001, 2.001, -4.164], [2.001, 6.003, -4.164], [8.004, 10.005, -2.616], [0.0, 2.001, -2.616], [0.0, 6.003, -2.616], [4.002, 10.005, -2.616], [4.002, 2.001, -2.616], [4.002, 6.003, -2.616], [0.0, 0.0, -1.308], [0.0, 4.002, -1.308], [0.0, 8.004, -1.308], [4.002, 12.006, -1.308], [4.002, 4.002, -1.308], [4.002, 8.004, -1.308], [6.003, 0.0, 0.0], [6.003, 4.002, 0.0], [6.003, 8.004, 0.0], [2.001, 12.006, 0.0], [2.001, 4.002, 0.0], [2.001, 8.004, 0.0], [6.003, 10.005, 1.549], [6.003, 2.001, 1.549], [6.003, 6.003, 1.549], [2.001, 10.005, 1.549], [2.001, 2.001, 1.549], [2.001, 6.003, 1.549], [8.004, 10.005, 3.098], [0.0, 2.001, 3.098], [0.0, 6.003, 3.098], [4.002, 10.005, 3.098], [4.002, 2.001, 3.098], [4.002, 6.003, 3.098], [0.0, 0.0, 4.406], [0.0, 4.002, 4.406], [0.0, 8.004, 4.406], [4.002, 12.006, 4.406], [4.002, 4.002, 4.406], [4.002, 8.004, 4.406], [6.006, -0.012, 5.708], [6.004, 4.017, 5.716], [6.003, 7.988, 5.725], [1.997, 12.0, 5.732], [1.994, 4.012, 5.711], [1.995, 8.036, 5.724], [6.004, 1.998, 7.231], [2.08, 2.013, 7.259], [1.926, 6.026, 7.244], [6.001, 9.994, 7.261], [6.011, 5.998, 7.303], [1.946, 10.013, 7.324], [0.031, 2.023, 8.703], [3.934, 5.924, 8.766], [4.002, 10.069, 8.809], [4.065, 2.004, 8.859], [7.997, 6.084, 8.917], [7.936, 9.974, 8.922], [3.886, 7.977, 9.894], [0.08, 3.966, 10.055], [-0.022, 0.086, 10.066], [4.066, 3.987, 10.206], [4.075, 0.04, 10.245], [7.584, 8.035, 10.335], [2.008, 3.617, 11.432], [1.959, 11.947, 11.402], [6.154, 0.365, 11.534], [6.164, 4.144, 11.472], [5.538, 7.937, 11.589], [2.687, 8.093, 11.928], [0.542, 7.963, 12.635], [1.877, 5.301, 13.111], [6.72, 10.618, 13.154], [6.734, 2.375, 13.141], [1.724, 1.722, 13.151], [7.064, 5.895, 13.158], [1.472, 10.226, 13.211], [4.378, 9.555, 13.269], [4.196, 6.519, 13.283], [4.241, 2.061, 13.807], [3.218, 11.772, 14.425], [5.352, 4.328, 14.49], [0.46, 3.815, 14.499], [8.023, 0.276, 14.483], [5.885, 7.927, 14.646], [2.732, 8.182, 14.733], [0.295, 8.057, 15.383], [2.939, 4.021, 15.45], [5.596, 0.075, 15.456], [7.17, 5.724, 15.922], [1.383, 10.407, 15.925], [6.728, 2.416, 15.961], [1.797, 1.678, 15.952], [4.103, 6.368, 16.006], [4.473, 9.723, 16.005], [4.264, 2.05, 16.669], [6.949, 10.028, 16.691], [1.62, 6.081, 16.698], [3.133, 11.717, 17.453], [5.809, 7.721, 17.522], [0.506, 3.722, 17.433], [0.044, 0.374, 17.443], [2.758, 8.395, 17.531], [5.421, 4.388, 17.451], [5.596, 0.054, 18.282], [0.282, 8.059, 18.252], [2.955, 4.054, 18.273], [1.805, 1.745, 18.903], [4.482, 9.762, 18.956], [7.154, 5.754, 18.91], [1.409, 10.357, 18.913], [4.085, 6.353, 18.947], [6.744, 2.362, 18.912], [4.272, 2.048, 19.707], [6.952, 10.067, 19.68], [1.617, 6.054, 19.68], [0.052, 0.398, 20.348], [2.723, 8.395, 20.367], [5.396, 4.384, 20.342], [3.15, 11.724, 20.354], [5.842, 7.72, 20.351], [0.497, 3.715, 20.349], [2.943, 4.052, 21.093], [5.609, 0.051, 21.097], [0.277, 8.072, 21.089], [1.817, 1.73, 21.804], [4.487, 9.745, 21.812], [7.151, 5.735, 21.778], [6.737, 2.367, 21.798], [1.401, 10.395, 21.813], [4.085, 6.369, 21.8], [4.281, 2.031, 22.661], [6.936, 10.082, 22.646], [1.619, 6.057, 22.609]]}}, {"contact_face": "(10-10)", "contact_strains_percent": [0.7, -5.1], "area_angstrom2": 96.1, "formula": "Ga24Ge63In24P55Ta36", "electron_barrier_eV": 0.87, "hole_barrier_eV": 0.86, "interface_energy_J_per_m2": 0.95, "rough_electron_barriers_at_the_semiconductors_upper_and_lower_faces_from_the_field_in_its_middle_eV": [0.78, 0.97], "k_mesh": [4, 2, 1], "largest_force_eV_per_angstrom": 0.072, "relaxation_settled": true, "thickest_mixed_layer_angstrom": 0.7, "contact_atoms": 99, "contact_atoms_over_3.6_angstrom_from_the_semiconductors": 63, "structure_from_the_learned_potential": {"lattice_angstrom": [[8.004, 0.0, 0.0], [0.0, 12.006, 0.0], [-1.16, 4.0, 40.478]], "species": ["Ge", "Ge", "Ge", "Ta", "Ta", "Ta", "Ta", "Ta", "Ta", "Ge", "Ge", "Ge", "P", "Ge", "Ge", "Ge", "Ge", "Ge", "Ta", "Ta", "Ta", "P", "P", "P", "P", "P", "In", "In", "In", "In", "In", "In", "P", "P", "P", "P", "P", "P", "Ga", "Ga", "Ga", "Ga", "Ga", "Ga", "P", "P", "P", "P", "P", "P", "In", "In", "In", "In", "In", "In", "P", "P", "P", "P", "P", "P", "Ga", "Ga", "Ga", "Ga", "Ga", "Ga", "P", "P", "P", "P", "P", "P", "In", "In", "In", "In", "In", "In", "P", "P", "P", "P", "P", "P", "Ga", "Ga", "Ga", "Ga", "Ga", "Ga", "P", "P", "P", "P", "P", "P", "In", "In", "In", "In", "In", "In", "P", "P", "P", "P", "P", "P", "Ga", "Ga", "Ga", "Ga", "Ga", "Ga", "P", "P", "P", "P", "P", "P", "Ge", "Ge", "P", "Ta", "Ta", "Ta", "Ta", "Ta", "Ta", "Ge", "Ge", "Ge", "Ge", "Ge", "Ge", "Ge", "Ge", "Ta", "Ta", "Ta", "Ge", "Ge", "Ge", "Ge", "Ge", "Ge", "Ge", "Ge", "Ge", "Ta", "Ta", "Ta", "Ta", "Ta", "Ta", "Ge", "Ge", "Ge", "Ge", "Ge", "Ge", "Ge", "Ge", "Ge", "Ta", "Ta", "Ta", "Ge", "Ge", "Ge", "Ge", "Ge", "Ge", "Ge", "Ge", "Ge", "Ta", "Ta", "Ta", "Ta", "Ta", "Ta", "Ge", "Ge", "Ge", "Ge", "Ge", "Ge", "Ge", "Ge", "Ge", "Ta", "Ta", "Ta", "Ge", "Ge", "Ge", "Ge", "Ge", "Ge"], "cartesian_positions_angstrom": [[3.865, 3.95, -15.146], [1.202, 11.952, -15.06], [6.588, 7.958, -15.057], [4.074, 8.283, -14.332], [3.737, 11.634, -14.307], [1.072, 7.628, -14.232], [6.339, 3.52, -14.213], [1.408, 4.309, -14.193], [6.704, 0.353, -14.178], [5.269, 5.93, -13.614], [2.55, 1.893, -13.562], [7.89, 9.971, -13.509], [4.914, 1.603, -12.916], [5.434, 10.35, -12.735], [2.872, 6.295, -12.734], [7.694, 5.602, -12.628], [2.439, 9.663, -12.644], [0.106, 2.387, -12.572], [3.972, 3.854, -12.418], [1.171, 11.989, -12.292], [6.504, 7.954, -12.289], [4.072, 8.08, -11.707], [0.871, 7.877, -11.553], [6.276, 3.885, -11.442], [6.877, 11.988, -11.442], [1.702, 4.032, -11.424], [2.021, 1.635, -10.012], [5.983, 6.297, -9.953], [6.151, 9.663, -9.901], [1.939, 10.503, -9.878], [6.128, 1.863, -9.794], [1.789, 6.111, -9.791], [4.037, 10.029, -8.448], [3.937, 6.027, -8.426], [4.012, 1.985, -8.412], [0.131, 2.001, -8.277], [0.045, 10.008, -8.24], [7.851, 5.996, -8.217], [0.034, 0.018, -6.971], [-0.007, 3.98, -6.978], [-0.012, 8.006, -6.955], [4.058, 11.996, -7.056], [3.986, 4.013, -7.09], [3.962, 8.034, -7.086], [6.023, 0.003, -5.707], [5.967, 3.995, -5.726], [5.952, 8.013, -5.722], [2.061, 12.0, -5.714], [2.018, 4.004, -5.721], [2.009, 8.002, -5.709], [6.003, 10.005, -4.164], [6.003, 2.001, -4.164], [6.003, 6.003, -4.164], [2.001, 10.005, -4.164], [2.001, 2.001, -4.164], [2.001, 6.003, -4.164], [8.004, 10.005, -2.616], [0.0, 2.001, -2.616], [0.0, 6.003, -2.616], [4.002, 10.005, -2.616], [4.002, 2.001, -2.616], [4.002, 6.003, -2.616], [0.0, 0.0, -1.308], [0.0, 4.002, -1.308], [0.0, 8.004, -1.308], [4.002, 12.006, -1.308], [4.002, 4.002, -1.308], [4.002, 8.004, -1.308], [6.003, 0.0, 0.0], [6.003, 4.002, 0.0], [6.003, 8.004, 0.0], [2.001, 12.006, 0.0], [2.001, 4.002, 0.0], [2.001, 8.004, 0.0], [6.003, 10.005, 1.549], [6.003, 2.001, 1.549], [6.003, 6.003, 1.549], [2.001, 10.005, 1.549], [2.001, 2.001, 1.549], [2.001, 6.003, 1.549], [8.004, 10.005, 3.098], [0.0, 2.001, 3.098], [0.0, 6.003, 3.098], [4.002, 10.005, 3.098], [4.002, 2.001, 3.098], [4.002, 6.003, 3.098], [0.0, 0.0, 4.406], [0.0, 4.002, 4.406], [0.0, 8.004, 4.406], [4.002, 12.006, 4.406], [4.002, 4.002, 4.406], [4.002, 8.004, 4.406], [6.001, 0.012, 5.697], [6.001, 4.026, 5.718], [5.996, 7.972, 5.72], [2.009, 12.024, 5.725], [2.004, 3.974, 5.719], [2.005, 7.978, 5.703], [5.953, 10.005, 7.214], [2.046, 9.99, 7.225], [6.025, 2.018, 7.239], [1.974, 5.976, 7.255], [2.005, 2.006, 7.323], [5.998, 5.994, 7.326], [7.996, 9.996, 8.65], [4.063, 1.969, 8.832], [3.943, 6.017, 8.845], [4.007, 9.994, 8.834], [7.972, 2.028, 8.86], [0.026, 5.959, 8.879], [7.994, 11.924, 10.003], [7.982, 8.083, 10.018], [4.033, 3.989, 10.083], [3.984, 11.983, 10.182], [4.016, 8.014, 10.192], [7.954, 3.978, 10.303], [1.876, 0.034, 11.365], [6.095, 11.651, 11.406], [1.928, 8.329, 11.406], [6.096, 7.899, 11.412], [5.781, 4.236, 11.716], [2.294, 3.666, 11.71], [1.353, 6.09, 12.394], [6.663, 1.639, 12.603], [4.127, 10.368, 13.029], [6.354, 9.674, 13.172], [1.748, 10.264, 13.19], [1.301, 1.714, 13.215], [6.814, 6.189, 13.224], [4.258, 2.614, 13.244], [3.84, 5.433, 13.288], [0.052, 3.952, 13.909], [2.754, 7.87, 13.985], [7.716, 11.693, 14.299], [3.293, 0.327, 14.346], [0.259, 8.254, 14.399], [5.151, 7.593, 14.609], [5.651, 4.298, 14.788], [2.463, 3.643, 14.778], [1.364, 5.979, 15.339], [6.774, 1.96, 15.372], [4.036, 9.905, 15.442], [1.525, 10.358, 15.951], [1.262, 1.532, 15.987], [6.571, 9.669, 15.983], [4.282, 2.221, 16.075], [6.93, 6.272, 16.093], [3.846, 5.676, 16.127], [0.086, 3.909, 16.712], [2.674, 7.989, 16.717], [5.433, 11.936, 16.628], [5.594, 4.285, 17.557], [0.227, 8.285, 17.529], [2.942, 0.263, 17.53], [5.196, 7.63, 17.53], [7.89, 11.634, 17.536], [2.55, 3.632, 17.557], [6.733, 1.946, 18.231], [1.389, 5.957, 18.234], [4.075, 9.959, 18.249], [6.946, 6.28, 19.0], [1.617, 10.266, 18.964], [4.29, 2.27, 18.994], [3.843, 5.631, 19.008], [6.518, 9.644, 18.978], [1.188, 1.634, 18.968], [0.065, 3.95, 19.671], [2.73, 7.952, 19.663], [5.4, 11.955, 19.656], [5.203, 7.663, 20.419], [7.882, 11.659, 20.394], [2.533, 3.654, 20.422], [5.6, 4.246, 20.423], [0.258, 8.255, 20.404], [2.922, 0.246, 20.397], [1.395, 5.954, 21.072], [4.066, 9.959, 21.07], [6.737, 1.945, 21.074], [6.927, 6.279, 21.862], [1.592, 10.282, 21.856], [4.26, 2.273, 21.852], [6.541, 9.628, 21.855], [1.203, 1.623, 21.853], [3.868, 5.625, 21.865], [0.07, 3.95, 22.579], [2.733, 7.958, 22.557], [5.397, 11.954, 22.575], [0.268, 8.283, 23.331], [2.949, 0.279, 23.32], [5.622, 4.27, 23.321], [5.199, 7.627, 23.338], [7.85, 11.632, 23.319], [2.522, 3.608, 23.351], [1.378, 5.956, 23.986], [4.075, 9.943, 24.001], [6.737, 1.948, 24.005], [6.532, 9.649, 24.813], [1.177, 1.65, 24.783], [3.862, 5.654, 24.704], [6.958, 6.26, 24.819], [1.598, 10.259, 24.754], [4.301, 2.241, 24.787]]}, "structure_relaxed_in_r2scan": {"lattice_angstrom": [[8.004, 0.0, 0.0], [0.0, 12.006, 0.0], [-1.162, 4.004, 40.5]], "species": ["Ge", "Ge", "Ge", "Ta", "Ta", "Ta", "Ta", "Ta", "Ta", "Ge", "Ge", "Ge", "P", "Ge", "Ge", "Ge", "Ge", "Ge", "Ta", "Ta", "Ta", "P", "P", "P", "P", "P", "In", "In", "In", "In", "In", "In", "P", "P", "P", "P", "P", "P", "Ga", "Ga", "Ga", "Ga", "Ga", "Ga", "P", "P", "P", "P", "P", "P", "In", "In", "In", "In", "In", "In", "P", "P", "P", "P", "P", "P", "Ga", "Ga", "Ga", "Ga", "Ga", "Ga", "P", "P", "P", "P", "P", "P", "In", "In", "In", "In", "In", "In", "P", "P", "P", "P", "P", "P", "Ga", "Ga", "Ga", "Ga", "Ga", "Ga", "P", "P", "P", "P", "P", "P", "In", "In", "In", "In", "In", "In", "P", "P", "P", "P", "P", "P", "Ga", "Ga", "Ga", "Ga", "Ga", "Ga", "P", "P", "P", "P", "P", "P", "Ge", "Ge", "P", "Ta", "Ta", "Ta", "Ta", "Ta", "Ta", "Ge", "Ge", "Ge", "Ge", "Ge", "Ge", "Ge", "Ge", "Ta", "Ta", "Ta", "Ge", "Ge", "Ge", "Ge", "Ge", "Ge", "Ge", "Ge", "Ge", "Ta", "Ta", "Ta", "Ta", "Ta", "Ta", "Ge", "Ge", "Ge", "Ge", "Ge", "Ge", "Ge", "Ge", "Ge", "Ta", "Ta", "Ta", "Ge", "Ge", "Ge", "Ge", "Ge", "Ge", "Ge", "Ge", "Ge", "Ta", "Ta", "Ta", "Ta", "Ta", "Ta", "Ge", "Ge", "Ge", "Ge", "Ge", "Ge", "Ge", "Ge", "Ge", "Ta", "Ta", "Ta", "Ge", "Ge", "Ge", "Ge", "Ge", "Ge"], "cartesian_positions_angstrom": [[3.88, 3.959, -15.143], [1.195, 11.948, -15.105], [6.596, 7.966, -15.058], [4.076, 8.255, -14.329], [3.699, 11.63, -14.251], [1.078, 7.616, -14.184], [6.315, 3.524, -14.153], [1.436, 4.313, -14.146], [6.753, 0.363, -14.133], [5.256, 5.936, -13.646], [2.54, 1.903, -13.602], [7.879, 9.972, -13.531], [4.882, 1.568, -12.863], [5.409, 10.422, -12.666], [2.863, 6.318, -12.704], [7.671, 5.591, -12.648], [2.48, 9.668, -12.663], [0.11, 2.355, -12.601], [3.953, 3.847, -12.416], [1.219, 11.976, -12.327], [6.507, 7.967, -12.296], [4.091, 8.106, -11.708], [0.883, 7.909, -11.5], [6.237, 3.886, -11.41], [6.898, 12.005, -11.422], [1.688, 4.054, -11.408], [1.991, 1.636, -10.059], [6.007, 6.308, -9.984], [6.17, 9.616, -9.894], [1.932, 10.438, -9.924], [6.119, 1.861, -9.778], [1.799, 6.121, -9.781], [4.029, 10.025, -8.47], [3.96, 6.039, -8.436], [3.982, 1.975, -8.431], [0.129, 1.996, -8.278], [0.054, 10.004, -8.252], [7.856, 5.983, -8.221], [0.021, 0.009, -6.976], [-0.006, 3.974, -6.977], [-0.007, 8.002, -6.962], [4.035, 11.989, -7.074], [3.988, 4.008, -7.107], [3.967, 8.039, -7.091], [6.005, 0.004, -5.713], [5.966, 3.994, -5.727], [5.957, 8.015, -5.72], [2.046, 12.0, -5.711], [2.021, 4.005, -5.721], [2.012, 8.003, -5.708], [6.003, 10.005, -4.164], [6.003, 2.001, -4.164], [6.003, 6.003, -4.164], [2.001, 10.005, -4.164], [2.001, 2.001, -4.164], [2.001, 6.003, -4.164], [8.004, 10.005, -2.616], [0.0, 2.001, -2.616], [0.0, 6.003, -2.616], [4.002, 10.005, -2.616], [4.002, 2.001, -2.616], [4.002, 6.003, -2.616], [0.0, 0.0, -1.308], [0.0, 4.002, -1.308], [0.0, 8.004, -1.308], [4.002, 12.006, -1.308], [4.002, 4.002, -1.308], [4.002, 8.004, -1.308], [6.003, 0.0, 0.0], [6.003, 4.002, 0.0], [6.003, 8.004, 0.0], [2.001, 12.006, 0.0], [2.001, 4.002, 0.0], [2.001, 8.004, 0.0], [6.003, 10.005, 1.549], [6.003, 2.001, 1.549], [6.003, 6.003, 1.549], [2.001, 10.005, 1.549], [2.001, 2.001, 1.549], [2.001, 6.003, 1.549], [8.004, 10.005, 3.098], [0.0, 2.001, 3.098], [0.0, 6.003, 3.098], [4.002, 10.005, 3.098], [4.002, 2.001, 3.098], [4.002, 6.003, 3.098], [0.0, 0.0, 4.406], [0.0, 4.002, 4.406], [0.0, 8.004, 4.406], [4.002, 12.006, 4.406], [4.002, 4.002, 4.406], [4.002, 8.004, 4.406], [6.003, 0.005, 5.699], [6.002, 4.029, 5.718], [5.999, 7.978, 5.718], [2.009, 12.024, 5.725], [2.004, 3.98, 5.716], [2.002, 7.983, 5.705], [5.967, 10.0, 7.221], [2.058, 9.992, 7.226], [6.006, 2.015, 7.23], [1.997, 5.977, 7.254], [2.012, 2.009, 7.313], [6.018, 6.001, 7.322], [8.014, 9.989, 8.669], [4.054, 1.979, 8.833], [3.97, 6.039, 8.833], [4.019, 10.005, 8.836], [7.968, 2.02, 8.827], [0.047, 5.946, 8.882], [7.96, 11.944, 9.987], [8.036, 8.059, 10.019], [4.035, 4.013, 10.058], [3.959, 11.987, 10.186], [4.064, 8.031, 10.19], [7.864, 3.948, 10.266], [1.844, 0.049, 11.359], [6.064, 11.657, 11.429], [1.997, 8.324, 11.448], [6.144, 7.899, 11.42], [5.789, 4.245, 11.693], [2.347, 3.68, 11.738], [1.351, 6.04, 12.408], [6.672, 1.663, 12.627], [4.163, 10.539, 13.08], [6.355, 9.65, 13.196], [1.745, 10.308, 13.205], [1.284, 1.704, 13.228], [6.839, 6.209, 13.25], [4.247, 2.626, 13.256], [3.874, 5.422, 13.314], [0.039, 3.937, 13.926], [2.738, 7.896, 14.021], [7.696, 11.68, 14.301], [3.219, 0.37, 14.422], [0.253, 8.3, 14.435], [5.155, 7.599, 14.61], [5.675, 4.292, 14.785], [2.437, 3.645, 14.78], [1.365, 5.997, 15.358], [6.761, 1.958, 15.412], [4.049, 9.905, 15.457], [1.522, 10.353, 15.943], [1.234, 1.52, 16.002], [6.584, 9.68, 16.001], [4.263, 2.242, 16.086], [6.923, 6.288, 16.087], [3.865, 5.666, 16.115], [0.079, 3.918, 16.729], [2.682, 7.977, 16.75], [5.432, 11.96, 16.645], [5.608, 4.275, 17.592], [0.234, 8.273, 17.547], [2.948, 0.253, 17.535], [5.2, 7.656, 17.536], [7.876, 11.641, 17.569], [2.533, 3.635, 17.588], [6.733, 1.948, 18.266], [1.389, 5.953, 18.268], [4.074, 9.957, 18.279], [6.948, 6.281, 19.012], [1.621, 10.284, 18.981], [4.295, 2.282, 19.016], [3.838, 5.621, 19.023], [6.51, 9.632, 18.991], [1.186, 1.623, 18.993], [0.066, 3.955, 19.682], [2.729, 7.956, 19.671], [5.405, 11.954, 19.656], [5.207, 7.659, 20.43], [7.885, 11.649, 20.421], [2.54, 3.647, 20.443], [5.595, 4.25, 20.444], [0.25, 8.257, 20.414], [2.924, 0.251, 20.421], [1.395, 5.953, 21.089], [4.074, 9.963, 21.09], [6.733, 1.94, 21.088], [6.931, 6.275, 21.902], [1.604, 10.266, 21.89], [4.273, 2.278, 21.9], [6.541, 9.629, 21.901], [1.193, 1.637, 21.88], [3.868, 5.639, 21.902], [0.069, 3.951, 22.595], [2.737, 7.957, 22.578], [5.4, 11.957, 22.602], [0.275, 8.29, 23.357], [2.948, 0.298, 23.351], [5.62, 4.283, 23.362], [5.196, 7.622, 23.374], [7.847, 11.614, 23.352], [2.521, 3.605, 23.377], [1.387, 5.953, 23.993], [4.072, 9.959, 24.006], [6.736, 1.943, 24.005], [6.557, 9.658, 24.821], [1.187, 1.648, 24.792], [3.867, 5.651, 24.756], [6.939, 6.27, 24.845], [1.588, 10.251, 24.767], [4.278, 2.252, 24.832]]}}], "notes_on_the_results": {"notes": ["in cells 1 and 2 the two interfaces together are rich in the semiconductor's anions, as the search could choose among a face's endings and add atoms; a real contact with fewer to draw on could have another barrier", "the search could add or remove atoms at the chemical potentials given, as if from a reservoir, and the interface energy includes what that gained; had the two crystals been their only source, with pure elements left over or the alloy's proportions shifted, the same cells would give 1.28 J/m², or less if those elements reacted in turn", "along (001) this ordered alloy is a stack of pure planes, and the search tried only three of each face's four endings, so which parent compound's layer meets the contact, and a surplus of up to a plane, may come from that limit or from only a slight preference"]}, "run_times": ["structure search with the learned potential PET-MAD, 2 runs (190 to 202 atoms): 965 to 1,337 s each on 16 vCPUs (AMD EPYC).", "r²SCAN relaxation in our DFT code, 2 runs (190 to 202 atoms): 647 to 732 s each on 16 vCPUs (AMD EPYC, Intel Xeon).", "r²SCAN single point in our DFT code (190 atoms): 381 s on 60 vCPUs (AMD EPYC).", "r²SCAN single point in our DFT code (202 atoms): 156 s on 60 vCPUs (Intel Xeon)."]}